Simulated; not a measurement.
{"formula": "V4Ga2C", "space_group": "Fd-3m", "property": "Bader charges", "method": {"name": "r²SCAN, with Bader's analysis of the density", "program": "our DFT code", "known_error": "In our tests on over 100 crystals, our DFT code's and VASP's mean charges of an element differed by 0.01 e in the median, and by about 0.3 e at most, in perchlorates, where our DFT code's match a calculation with all the electrons."}, "notes": ["Sites are numbered by element in the order of the structure's list, and are given only where an element's atoms differ by 0.05 e or more.", "A Bader charge is not an oxidation state: in a salt it's usually smaller, and in an alloy it also counts how the atoms share the space.", "Our own script averages the atoms' charges, and gives any maximum of the density on a bond between two like atoms of a non-metal or metalloid to those atoms.", "Electrons between the atoms, as in an electride, count as an atom's unless the density has a maximum there."], "caution": "The crystal's structure or ground state is in some doubt; see the notes after the results.", "structure": {"origin_choice": 2, "cell": {"a": 11.144}, "sites": [["V", "16c", 0, 0, 0], ["V", "48f", 0.4289, 0.125, 0.125], ["Ga", "32e", 0.2181, 0.2181, 0.2181], ["C", "16d", 0.5, 0.5, 0.5]], "relaxed_in": "r²SCAN", "starting_structure": "a calculated one from the Alexandria database"}, "values": {"mean_charges_e": {"V": 0.91, "Ga": -0.9, "C": -1.83}, "charges_of_unlike_sites_e": {"V1": 0.56, "V2": 1.03}, "mean_basin_volumes_Å3": {"V": 10.6, "Ga": 15.9, "C": 12.3}}, "ground_state": {"method": "r²SCAN", "program": "our DFT code", "energy_above_hull_meV_per_atom": 93, "magnetic_order": "antiferromagnetic"}, "notes_on_the_results": {"notes": ["The remaining notes are on the crystal's structure and ground state.", "DFT often gives a metal weak moments that the real one lacks, so this one's may not be real.", "In its magnetic order, a distortion shifts atoms by up to 0.05 Å, which is averaged out in the structure that is given."]}, "run_times": {"this_property": ["Our DFT code, r²SCAN single point with Bader charges (56 atoms, 216 k-points, spin-polarised): 18 min on 16 vCPUs (AMD EPYC)."]}}